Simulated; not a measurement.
{"material": "amorphous Hf₇₅Sr₁₉Al₆ oxynitride with 28% N", "nominal_atomic_percent": {"Al": 2.34, "Hf": 29.28, "N": 17.07, "O": 43.89, "Sr": 7.42}, "how_its_cells_were_made": "The learned potential PET-MAD-S 1.6 cooled 6 melts of about 102 atoms (starting temperature 4400 to 4500 K) at 98 to 99 K/ps, with its pressure corrected to DFT's, to 45% of their starting temperature, and then to 300 K in a few ps. VASP, in r²SCAN+rVV10 without spin, then relaxed each glass's atoms and volume at 0 K. Springs kept the hot anions from pairing. So fast a quench leaves more disorder than a real glass has, and the composition may really crystallise or unmix.", "cell": "Number 1 of 6. One cell's values scatter about the glass's.", "atoms_in_the_cell": {"Al": 3, "Hf": 29, "N": 17, "O": 44, "Sr": 7}, "structure": {"method": "A learned potential's quench, last relaxed in r²SCAN+rVV10 by our DFT code.", "cubic_cell_side_angstrom": 11.083, "positions_angstrom": {"Al": [[7.13, 9.89, 5.8], [11.07, 2.27, 0.27], [3.38, 8.73, 9.27]], "Hf": [[8.63, 4.62, 0.1], [2.65, 3.76, 1.74], [9.23, 0.56, 4.33], [0.55, 3.53, 4.09], [3.92, 6.01, 7.85], [5.29, 0.75, 2.45], [9.77, 6.62, 2.22], [0.24, 9.11, 3.32], [9.82, 4.27, 7.33], [9.74, 10.37, 0.63], [2.7, 0.5, 4.04], [6.13, 6.83, 10.56], [8.53, 4.29, 4.09], [9.28, 7.46, 8.66], [5.19, 3.18, 10.83], [4.42, 9.09, 5.27], [0.62, 9.34, 9.38], [4.26, 0.59, 7.46], [1.18, 9.8, 6.51], [6.02, 11.04, 10.55], [6.35, 5.19, 2.02], [9.57, 7.98, 5.68], [0.67, 5.49, 10.36], [2.54, 3.39, 9.17], [8.08, 1.81, 1.61], [1.99, 6.61, 4.33], [0.68, 1.86, 6.78], [6.24, 8.87, 8.35], [0.96, 6.81, 7.48]], "N": [[6.23, 1.75, 0.74], [0.3, 3.86, 6.11], [6.62, 4.68, 10.69], [4.87, 10.43, 1.09], [10.0, 6.4, 7.01], [3.59, 1.86, 2.73], [1.61, 10.4, 2.86], [1.9, 5.28, 8.58], [2.07, 8.55, 7.96], [7.99, 3.82, 2.14], [0.65, 8.15, 5.22], [0.14, 7.26, 9.5], [2.98, 10.61, 6.02], [2.21, 4.68, 3.57], [7.97, 8.63, 6.91], [8.02, 6.45, 1.18], [4.44, 7.26, 9.5]], "O": [[0.85, 2.73, 1.78], [7.91, 10.92, 0.48], [8.78, 6.79, 4.18], [9.34, 2.6, 0.13], [2.51, 1.98, 7.78], [5.6, 10.24, 6.66], [10.52, 8.88, 7.49], [7.29, 6.99, 8.84], [3.56, 7.72, 3.98], [9.72, 0.52, 2.28], [1.69, 2.03, 4.92], [7.29, 0.85, 3.25], [8.0, 0.31, 5.83], [4.46, 10.1, 9.02], [6.51, 8.83, 10.5], [5.14, 4.98, 6.7], [4.55, 10.64, 3.93], [5.14, 1.59, 9.3], [5.39, 6.92, 1.43], [7.05, 10.67, 8.8], [8.2, 4.21, 6.18], [9.5, 9.58, 4.28], [9.62, 2.55, 4.2], [0.7, 3.34, 10.12], [9.69, 9.37, 9.91], [9.92, 8.7, 1.76], [10.33, 5.0, 3.49], [0.75, 11.03, 8.14], [10.05, 2.29, 7.8], [4.89, 7.77, 6.88], [4.35, 4.24, 9.08], [6.36, 8.84, 4.58], [6.47, 4.96, 4.0], [0.88, 7.31, 2.64], [10.92, 0.3, 5.68], [5.03, 1.94, 6.36], [3.14, 2.67, 10.99], [9.51, 5.07, 9.33], [10.45, 5.35, 0.84], [4.69, 4.15, 1.55], [2.24, 9.23, 10.58], [2.21, 5.4, 0.54], [2.56, 6.24, 6.23], [0.14, 0.48, 10.98]], "Sr": [[6.4, 3.26, 7.73], [9.19, 11.08, 7.98], [4.25, 3.66, 4.86], [3.16, 7.82, 1.35], [6.88, 8.83, 2.1], [2.52, 0.33, 0.66], [6.72, 6.5, 5.85]]}}, "density": {"method": "The volume that VASP's r²SCAN+rVV10 gave after the learned potential's quench.", "known_error": "It was 4% from the measured density (root mean square) in 45 oxide glasses and dense films.", "g_per_cm3": 8.31}, "thermal_conductivity": {"method": "Calculated by the harmonic theory of Allen and Feldman, in r²SCAN+rVV10 without spin, by our plane-wave PAW DFT code. That relaxed the cell's atoms again at its volume, to 0.003 eV/Å, and found its force constants by perturbation theory, at 500 eV and Γ. They were interpolated to 4×4×4 wavevectors, with the long-ranged forces of the Born charges. A mode's diffusivity sums its couplings to the others by the heat flux, and we gave that sum's delta function a Gaussian's standard deviation of 1.1 meV, which is four spacings of the lower half of the modes. The modes have Bose–Einstein statistics, and the structure is frozen at every temperature. Anharmonicity, the long free paths of sound waves, any electrons' heat and a film's interfaces are left out.", "known_error": "It usually reads low, and it failed its check on films. For about 55 bulk oxide glasses at room temperature, it gave a median 0.8 of the measured value, and 0.65 to 1.1 for eight in ten. About a quarter of those were measured as diffusivities, which we multiplied by our own heat capacities. For 19 oxide and nitride films the median was 0.8 too, but that range was 0.5 to 1.6, and it predicted the changes between one laboratory's films no better than assuming none. In–Zn and In–Ga–Zn oxides read 0.45 to 0.75, and no oxide of Hf or Zr could be checked. Other temperatures are nearly unchecked, and the cold values can be much lower still, as Si₃N₄'s was at 100 K.", "at_300_k_w_per_m_k": 0.716, "along_x_y_and_z_at_300_k_w_per_m_k": [0.721, 0.716, 0.713], "by_temperature_w_per_m_k": {"100 K": 0.371, "150 K": 0.499, "200 K": 0.595, "250 K": 0.666, "300 K": 0.716, "400 K": 0.78, "500 K": 0.815, "600 K": 0.836}}, "dielectric_response": {"method": "Perturbation theory in r²SCAN+rVV10 by our DFT code, on a shifted 2×2×2 mesh, with the ions' part from the harmonic modes at Γ. One soft mode can dominate that part in a cell.", "known_error": "These weren't themselves checked against measurements. In 356 oxide cells both constants were a median 2% above those of a method in VASP, whose static constant erred by about 25% against measured oxides. That one was 1.6 to 1.8 times too high for five of nine films with much La or Zr, and only 0.4 to 0.6 of the four highest measured constants, those of Nb₂O₅, SrTa₂O₆, LaLuO₃ and a bismuth borate.", "electronic_dielectric_constant": 4.71, "static_dielectric_constant": 20.4, "mean_born_charges_e": {"Al": 2.93, "Hf": 4.67, "N": -3.06, "O": -2.51, "Sr": 2.63}}, "run_times": ["r²SCAN+rVV10 relaxation, perturbation theory with a field and Allen–Feldman sums in our DFT code (100 atoms): 934 s on 16 vCPUs (AMD EPYC)."]}